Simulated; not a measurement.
{"formula": "Mg8RhBi2", "space_group": "C2/m", "property": "electric field gradients and quadrupole couplings", "method": {"name": "r²SCAN", "program": "dft", "known_error": "In our tests on 74 crystals, 83 quadrupole couplings of various elements lay typically 10% from the measured ones, and within 25% four times in five, though small ones can be far off."}, "notes": ["The gradients are for atoms at rest. Vzz is the tensor's principal value of largest size. A coupling is the size of eQVzz/h, for the isotope's tabulated quadrupole moment Q (Stone, IAEA, INDC(NDS)-0833, 2021, and for Bi arXiv:2503.19488). A site's number counts its element's sites in the structure's order. The gradients are calculated with harder PAW data than usual, which can change the gradients at elements other than Bi by about a tenth.", "Spin–orbit coupling is left out, which can move the gradients at and beside Bi. In our tests it moved some heavy elements' by next to nothing, and Bi's in Bi₂Se₃ by over half."], "caution": "Some of these results are doubtful; see the notes after them.", "structure": {"cell": {"a": 17.007, "b": 4.662, "c": 6.859, "beta": 112.62}, "sites": [["Mg", "4i", 0.0804, 0, 0.4149], ["Mg", "4i", 0.1417, 0, 0.9297], ["Mg", "4i", 0.3354, 0, 0.7617], ["Mg", "4i", 0.477, 0, 0.1865], ["Rh", "2a", 0, 0, 0], ["Bi", "4i", 0.3129, 0, 0.3093]], "relaxed_in": "r²SCAN", "starting_structure": "a calculated one from the Alexandria database"}, "values": {"sites": {"Mg1": {"Vzz_1e21_V_per_m2": -1.57, "asymmetry": 0.82, "isotope": "25Mg", "quadrupole_coupling_size_MHz": 7.57, "highest_NQR_line_MHz": 2.06}, "Mg2": {"Vzz_1e21_V_per_m2": -1.03, "asymmetry": 0.32, "isotope": "25Mg", "quadrupole_coupling_size_MHz": 4.97, "highest_NQR_line_MHz": 1.46}, "Mg3": {"Vzz_1e21_V_per_m2": 0.53, "asymmetry": 0.79, "isotope": "25Mg", "quadrupole_coupling_size_MHz": 2.55, "highest_NQR_line_MHz": 0.7}, "Mg4": {"Vzz_1e21_V_per_m2": -2.43, "asymmetry": 0.23, "isotope": "25Mg", "quadrupole_coupling_size_MHz": 11.7, "highest_NQR_line_MHz": 3.47}, "Rh": {"Vzz_1e21_V_per_m2": -2.16, "asymmetry": 0.15}, "Bi": {"Vzz_1e21_V_per_m2": -7.49, "asymmetry": 0.97, "Vzz_axis": "at 18° to its shortest bond (to Mg)", "isotope": "209Bi", "quadrupole_coupling_size_MHz": 76.4, "highest_NQR_line_MHz": 11.7}}}, "ground_state": {"method": "r²SCAN", "program": "dft", "energy_above_hull_meV_per_atom": 88, "magnetic_order": "none"}, "notes_on_the_results": {"notes": ["By Löwdin's projections, Bi's p orbital along the axis of Vzz holds 1.62 electrons, and the two across it 1.61 each on average. These counts move charge from anions to cations, so they compare only between sites with like neighbours, and to about 0.03 electron. In our tests an imbalance of under 0.2 electron followed the gradient poorly.", "At Mg1, Mg2, Mg3, Mg4 and Rh, a coarser mesh of k-points may change the gradient by up to a quarter, or by 0.04 × 10²¹ V/m² where it is small.", "Where the asymmetry is near 1, Vzz's sign and axis say little."]}, "run_times": {"this_property": ["r²SCAN single point with electric field gradients, 2 runs (11 atoms, 800 eV cutoff): 28 s (384 k-points) and 56 s (768 k-points) on 16 vCPUs (AMD EPYC).", "r²SCAN single point (11 atoms, 384 k-points): 17 s on 16 vCPUs (AMD EPYC).", "Together these used 27 vCPU-minutes."]}}